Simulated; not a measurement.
{"formula": "K2CdMnCl6", "space_group": "Fm-3m", "property": "refractive index and optical absorption", "method": {"name": "r²SCAN+U+rVV10 by independent particles, moved to HSE06's gap, without excitons, local fields, phonons or spin–orbit coupling", "program": "dft", "known_error": "We have no test on magnets, and in our tests on 54 other crystals with direct gaps over 1.2 eV, it missed the refractive index measured below the gap by 3% on average."}, "notes": ["In a magnet one shift for all transitions is crude, and those within an ion's own shell, which colour many such crystals, are missing. Its magnetic order, with its orbitals, has less symmetry than the given structure, and so adds to any difference between polarisations. Domains, or warmth, would average that part out.", "The onsets share the error of HSE06's gap. We have no test on such magnets, and in our tests on 44 magnetic insulators of 3d metals HSE06 missed the measured gap by 0.7 eV on average.", "The remaining notes are on the crystal's structure and ground state.", "In our tests on five chlorides and bromides, the gap in r²SCAN with a U was up to 1.5 eV too narrow.", "r²SCAN+U+rVV10 can choose the wrong magnetic order, or give one to a crystal that really has none."], "caution": "Some of these results are doubtful; see the notes after them.", "values": {"refractive_index_at_long_wavelengths": 1.74, "electronic_permittivity": 3.04, "refractive_index_at_589_nm": 1.78, "abbe_number": 32, "onset_of_direct_absorption_at_1_per_μm_eV": 4.59, "onset_above_band_gap_eV": 1.22, "onset_of_direct_absorption_at_10_per_μm_eV": 5.08, "direct_absorption_at_589_nm_per_μm": 0, "efficiency_of_an_ideal_solar_cell_0.5_μm_thick_by_direct_absorption_percent": 0.1}, "structure": {"cell": {"a": 10.156}, "sites": [["K", "8c", 0.25, 0.25, 0.25], ["Cd", "4a", 0, 0, 0], ["Mn", "4b", 0.5, 0.5, 0.5], ["Cl", "24e", 0.2543, 0, 0]], "relaxed_in": "r²SCAN+U+rVV10 (U = 1.7 eV on Mn)", "starting_structure": "a calculated one from the Open Quantum Materials Database"}, "ground_state": {"method": "r²SCAN+U+rVV10", "program": "dft", "energy_above_hull_meV_per_atom": 48, "magnetic_order": "antiferromagnetic"}, "notes_on_the_results": {"notes": ["Every transition is moved up by 0.69 eV, which makes the least direct gap 3.37 eV, as in HSE06. That is also its band gap.", "The transition across r²SCAN+U+rVV10's least direct gap is forbidden or nearly so: its Kane energy 2|p|²/m is under 0.01 eV. The first transition at that point whose mean Kane energy is 1 eV or more lies 1.65 eV higher.", "Direct absorption that is under 1 per μm, but can still matter in a thick piece, begins at the least direct gap of 3.37 eV.", "Some polarisation reaches 1 per μm at 4.50 eV, and at 4.67 eV all of them do, a spread of 0.17 eV.", "Up to 10 eV, the mean ε₂, smoothed by 0.1 eV, has peaks of 1.6 at 5.4 eV, 3.2 at 8.3 eV and 4.4 at 9.7 eV.", "The order of its spins splits polarisations that the given structure makes alike, so the spread of the onsets is unsure, and the birefringence may owe something to that order."]}, "run_times": {"this_property": ["HSE06 single point with band energies (20 atoms, 18 k-points, bands at 1 k-point, spin-polarised): 57 s on 16 vCPUs (Intel Xeon).", "r²SCAN+U+rVV10 single point with independent-particle optics (20 atoms, 108 k-points, 200 bands, k·p interpolation between the k-points, spin-polarised): 97 s on 16 vCPUs (AMD EPYC).", "r²SCAN+U+rVV10 single point with independent-particle optics (20 atoms, 108 k-points, 1 k-point for the optics, 51 empty bands, spin-polarised): 50 s on 16 vCPUs (Intel Xeon).", "Together these used 54 vCPU-minutes."]}}